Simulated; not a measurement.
{"formula": "La2Co2Ag", "space_group": "Cmmm", "property": "Bader charges", "method": {"name": "r²SCAN, with Bader's analysis of the density", "program": "our DFT code", "known_error": "In our tests on over 100 crystals, our DFT code's and VASP's mean charges of an element differed by 0.01 e in the median, and by about 0.3 e at most, in perchlorates, where our DFT code's match a calculation with all the electrons."}, "notes": ["A Bader charge is not an oxidation state: in a salt it's usually smaller, and in an alloy it also counts how the atoms share the space.", "Our own script averages the atoms' charges, and gives any maximum of the density on a bond between two like atoms of a non-metal or metalloid to those atoms.", "Electrons between the atoms, as in an electride, count as an atom's unless the density has a maximum there.", "The remaining notes are on the crystal's structure and ground state.", "r²SCAN puts the magnetic metals Cr, Fe and Co too low in energy beside many of their compounds, so one that has been made can seem unstable, most of all where that element is among its competing phases.", "r²SCAN can give a metal moments that are too large, or that the real one lacks, and can choose the wrong order."], "values": {"mean_charges_e": {"La": 1.31, "Co": -0.8, "Ag": -1.02}, "mean_basin_volumes_Å3": {"La": 23.4, "Co": 18.5, "Ag": 29.8}}, "structure": {"cell": {"a": 3.945, "b": 14.193, "c": 4.057}, "sites": [["La", "4i", 0, 0.1316, 0], ["Co", "4j", 0, 0.2879, 0.5], ["Ag", "2c", 0.5, 0, 0.5]], "relaxed_in": "r²SCAN", "starting_structure": "a calculated one from the Alexandria database"}, "ground_state": {"method": "r²SCAN", "program": "our DFT code", "energy_above_hull_meV_per_atom": 49, "magnetic_order": "antiferromagnetic"}, "run_times": {"this_property": ["Our DFT code, r²SCAN single point with Bader charges (10 atoms, 400 k-points, spin-polarised): 29 s on 16 vCPUs (AMD EPYC)."]}}